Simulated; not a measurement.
{"material": "amorphous Si₀.₆B₀.₄O₁.₈ on GaN", "family": "amorphous insulators on GaN and silicon carbide", "design": {"channel": "GaN", "host": "Si", "guest": "B", "share": 0.4, "nitrogen": 0}, "what": "one periodic stack of amorphous Si₀.₆B₀.₄O₁.₈ and GaN(0001), with two interfaces", "formula": "Ga120B18H18N120O90Si27", "method": "Quenched from the melt with the learned potential PET-MAD, and partly relaxed in r²SCAN with the channel's inner planes held. The barriers use this stack's line-up, HSE06 edges for the channel, and dielectric-dependent PBE0 edges for the vibrating glass. The channel is two mirrored halves, whose backs are capped with hydrogen and face each other across a gap.", "check_against_measurements": {"summary": "Barriers for holes were compared with 18 photoemission values from three groups, mostly of simple oxides on GaN. A change of insulator within one group's values was 0.63 eV off, against 1.03 eV for predicting no change, but among the metal oxides alone it was hardly better than predicting no change. Barriers for electrons failed the same check (1.6 eV off, no better than no change), and oxynitrides, the interface's own dipole and the other properties are unchecked.", "properties": {"barrier for holes": {"bar": "missed, with an error in a change of 0.63 eV, where 0.5 was allowed and predicting no change gives 1.03", "least_change_taken_as_resolved": "0.65 eV"}}, "failed": {"barrier for electrons": "an error in a change of 1.63 eV, against a bar of 0.50 and 1.60 for predicting no change"}}, "known_limit": "Against 12 measured cases on GaN and SiC, ten of this method's conduction edges were within about 0.8 eV, as often high as low. MgO's was about 3 eV too low, and that of an oxide of Al and Ti 1.5 eV too high. So a change in the barrier for electrons between insulators was no better than predicting none.", "caveats": ["By our own rule, a cell is partly crystallised if its cations' strongest Bragg peak is over half a perfect crystal's. Glassy ones have 0.15 to 0.4 of it, and some lie between.", "The hybrid's gaps of these glasses can miss those of real films by about 2 eV either way. Silica's is 9.9 eV against a measured 8.9 (Afanas'ev and Stesmans, 2000), and MgO's barriers on GaN are 2.3 eV for holes and 0.1 for electrons, against a measured 1.2 and 2.8 (Supardan and colleagues, 2019)."], "against_photoemission": "This very pair wasn't compared. In the check's SiO₂ on GaN, the barrier for holes is within 0.1 eV of the median of 2 series of measurements (whose values span 1.2 eV). This design may miss by another amount.", "quench_ps": 13.8, "partly_crystallised": false, "strongest_bragg_peak_of_the_cations": 0.164, "barriers_ev": {"electrons": 4.121, "holes": 3.118}, "r2scan_gap_at_one_k_point_ev": 2.416, "largest_force_left_ev_angstrom": 0.138, "structure_from_learned_potential": {"lattice_angstrom": [[9.567, 5.524, 0.0], [-9.567, 5.524, 0.0], [0.0, 0.0, 46.731]], "sites_fractional": [["Ga", 0.0148, 0.5083, 0.5994], ["Ga", 0.1589, 0.8282, 0.5994], ["Ga", 0.9961, 0.004, 0.5981], ["Ga", 0.1619, 0.3274, 0.5979], ["Ga", 0.3211, 0.6546, 0.5993], ["Ga", 0.3335, 0.1618, 0.6015], ["Ga", 0.4955, 0.5061, 0.6026], ["Ga", 0.6678, 0.8315, 0.6022], ["Ga", 0.5028, 0.9989, 0.6007], ["Ga", 0.667, 0.3318, 0.6019], ["Ga", 0.8368, 0.6727, 0.6001], ["Ga", 0.8294, 0.1679, 0.5974], ["N", 0.1705, 0.6733, 0.5836], ["N", 0.3317, 0.9941, 0.5877], ["N", 0.1693, 0.1657, 0.5862], ["N", 0.3285, 0.4938, 0.5858], ["N", 0.4955, 0.8241, 0.589], ["N", 0.4993, 0.3375, 0.5895], ["N", 0.6662, 0.664, 0.5873], ["N", 0.8268, 0.9986, 0.5855], ["N", 0.662, 0.1676, 0.5844], ["N", 0.839, 0.503, 0.5893], ["N", 0.9983, 0.8388, 0.5856], ["N", 0.0002, 0.3346, 0.5853], ["Ga", 0.1674, 0.6677, 0.5433], ["Ga", 0.3334, 0.999, 0.5454], ["Ga", 0.1677, 0.1665, 0.5445], ["Ga", 0.3334, 0.4994, 0.5444], ["Ga", 0.4998, 0.8323, 0.5459], ["Ga", 0.5001, 0.3344, 0.5463], ["Ga", 0.6663, 0.6662, 0.5454], ["Ga", 0.8318, 0.9993, 0.5444], ["Ga", 0.6657, 0.167, 0.5441], ["Ga", 0.8338, 0.4999, 0.5458], ["Ga", 0.9999, 0.8339, 0.5443], ["Ga", 1.0, 0.3336, 0.5441], ["N", 0.0, 0.5, 0.5311], ["N", 0.1667, 0.8333, 0.5311], ["N", 0.0, 0.0, 0.5311], ["N", 0.1667, 0.3333, 0.5311], ["N", 0.3333, 0.6667, 0.5311], ["N", 0.3333, 0.1667, 0.5311], ["N", 0.5, 0.5, 0.5311], ["N", 0.6667, 0.8333, 0.5311], ["N", 0.5, 0.0, 0.5311], ["N", 0.6667, 0.3333, 0.5311], ["N", 0.8333, 0.6667, 0.5311], ["N", 0.8333, 0.1667, 0.5311], ["Ga", 0.0, 0.5, 0.4893], ["Ga", 0.1667, 0.8333, 0.4893], ["Ga", 0.0, 0.0, 0.4893], ["Ga", 0.1667, 0.3333, 0.4893], ["Ga", 0.3333, 0.6667, 0.4893], ["Ga", 0.3333, 0.1667, 0.4893], ["Ga", 0.5, 0.5, 0.4893], ["Ga", 0.6667, 0.8333, 0.4893], ["Ga", 0.5, 0.0, 0.4893], ["Ga", 0.6667, 0.3333, 0.4893], ["Ga", 0.8333, 0.6667, 0.4893], ["Ga", 0.8333, 0.1667, 0.4893], ["N", 0.1667, 0.6667, 0.4756], ["N", 0.3333, 1.0, 0.4756], ["N", 0.1667, 0.1667, 0.4756], ["N", 0.3333, 0.5, 0.4756], ["N", 0.5, 0.8333, 0.4756], ["N", 0.5, 0.3333, 0.4756], ["N", 0.6667, 0.6667, 0.4756], ["N", 0.8333, 1.0, 0.4756], ["N", 0.6667, 0.1667, 0.4756], ["N", 0.8333, 0.5, 0.4756], ["N", 0.0, 0.8333, 0.4756], ["N", 1.0, 0.3333, 0.4756], ["Ga", 0.1667, 0.6667, 0.4337], ["Ga", 0.3333, 1.0, 0.4337], ["Ga", 0.1667, 0.1667, 0.4337], ["Ga", 0.3333, 0.5, 0.4337], ["Ga", 0.5, 0.8333, 0.4337], ["Ga", 0.5, 0.3333, 0.4337], ["Ga", 0.6667, 0.6667, 0.4337], ["Ga", 0.8333, 1.0, 0.4337], ["Ga", 0.6667, 0.1667, 0.4337], ["Ga", 0.8333, 0.5, 0.4337], ["Ga", 0.0, 0.8333, 0.4337], ["Ga", 1.0, 0.3333, 0.4337], ["N", 0.0, 0.5, 0.42], ["N", 0.1667, 0.8333, 0.42], ["N", 0.0, 0.0, 0.42], ["N", 0.1667, 0.3333, 0.42], ["N", 0.3333, 0.6667, 0.42], ["N", 0.3333, 0.1667, 0.42], ["N", 0.5, 0.5, 0.42], ["N", 0.6667, 0.8333, 0.42], ["N", 0.5, 0.0, 0.42], ["N", 0.6667, 0.3333, 0.42], ["N", 0.8333, 0.6667, 0.42], ["N", 0.8333, 0.1667, 0.42], ["Ga", 0.0, 0.5, 0.3781], ["Ga", 0.1667, 0.8333, 0.3781], ["Ga", 0.0, 0.0, 0.3781], ["Ga", 0.1667, 0.3333, 0.3781], ["Ga", 0.3333, 0.6667, 0.3781], ["Ga", 0.3333, 0.1667, 0.3781], ["Ga", 0.5, 0.5, 0.3781], ["Ga", 0.6667, 0.8333, 0.3781], ["Ga", 0.5, 0.0, 0.3781], ["Ga", 0.6667, 0.3333, 0.3781], ["Ga", 0.8333, 0.6667, 0.3781], ["Ga", 0.8333, 0.1667, 0.3781], ["N", 0.1667, 0.6667, 0.3644], ["N", 0.3333, 1.0, 0.3644], ["N", 0.1667, 0.1667, 0.3644], ["N", 0.3333, 0.5, 0.3644], ["N", 0.5, 0.8333, 0.3644], ["N", 0.5, 0.3333, 0.3644], ["N", 0.6667, 0.6667, 0.3644], ["N", 0.8333, 1.0, 0.3644], ["N", 0.6667, 0.1667, 0.3644], ["N", 0.8333, 0.5, 0.3644], ["N", 0.0, 0.8333, 0.3644], ["N", 1.0, 0.3333, 0.3644], ["H", 0.3333, 1.0, 0.3426], ["H", 0.1667, 0.1667, 0.3426], ["H", 0.3333, 0.5, 0.3426], ["H", 0.5, 0.8333, 0.3426], ["H", 0.6667, 0.6667, 0.3426], ["H", 0.6667, 0.1667, 0.3426], ["H", 0.8333, 0.5, 0.3426], ["H", 0.0, 0.8333, 0.3426], ["H", 1.0, 0.3333, 0.3426], ["Ga", 0.0035, 0.4988, 0.0002], ["Ga", 0.1808, 0.835, 0.997], ["Ga", 0.0048, 0.9918, 0.997], ["Ga", 0.1843, 0.3349, 0.0011], ["Ga", 0.3329, 0.6559, 0.9986], ["Ga", 0.3375, 0.1619, 0.0014], ["Ga", 0.5192, 0.5027, 0.9983], ["Ga", 0.658, 0.8136, 0.0005], ["Ga", 0.5021, 0.997, 0.0019], ["Ga", 0.6672, 0.3277, 0.0052], ["Ga", 0.847, 0.6656, 0.0018], ["Ga", 0.8383, 0.1613, 0.0006], ["N", 0.1694, 0.6631, 0.0128], ["N", 0.3373, 0.9984, 0.0152], ["N", 0.166, 0.1612, 0.013], ["N", 0.3483, 0.4993, 0.0139], ["N", 0.4974, 0.8251, 0.0135], ["N", 0.5008, 0.328, 0.0156], ["N", 0.6806, 0.6629, 0.0156], ["N", 0.8318, 0.9897, 0.0104], ["N", 0.6741, 0.1618, 0.0147], ["N", 0.8371, 0.4942, 0.0156], ["N", 0.0142, 0.8353, 0.0133], ["N", 0.0095, 0.3293, 0.0122], ["Ga", 0.1673, 0.6674, 0.0547], ["Ga", 0.3327, 0.9993, 0.0559], ["Ga", 0.1661, 0.1655, 0.0551], ["Ga", 0.3362, 0.5008, 0.0554], ["Ga", 0.499, 0.8315, 0.0553], ["Ga", 0.499, 0.333, 0.0564], ["Ga", 0.668, 0.6652, 0.0562], ["Ga", 0.8334, 0.9978, 0.0545], ["Ga", 0.6672, 0.1653, 0.0564], ["Ga", 0.8344, 0.5004, 0.0565], ["Ga", 0.0031, 0.8345, 0.0549], ["Ga", 0.0017, 0.3334, 0.0552], ["N", 0.0, 0.5, 0.0693], ["N", 0.1667, 0.8333, 0.0693], ["N", 0.0, 0.0, 0.0693], ["N", 0.1667, 0.3333, 0.0693], ["N", 0.3333, 0.6667, 0.0693], ["N", 0.3333, 0.1667, 0.0693], ["N", 0.5, 0.5, 0.0693], ["N", 0.6667, 0.8333, 0.0693], ["N", 0.5, 0.0, 0.0693], ["N", 0.6667, 0.3333, 0.0693], ["N", 0.8333, 0.6667, 0.0693], ["N", 0.8333, 0.1667, 0.0693], ["Ga", 0.0, 0.5, 0.1112], ["Ga", 0.1667, 0.8333, 0.1112], ["Ga", 0.0, 0.0, 0.1112], ["Ga", 0.1667, 0.3333, 0.1112], ["Ga", 0.3333, 0.6667, 0.1112], ["Ga", 0.3333, 0.1667, 0.1112], ["Ga", 0.5, 0.5, 0.1112], ["Ga", 0.6667, 0.8333, 0.1112], ["Ga", 0.5, 0.0, 0.1112], ["Ga", 0.6667, 0.3333, 0.1112], ["Ga", 0.8333, 0.6667, 0.1112], ["Ga", 0.8333, 0.1667, 0.1112], ["N", 0.1667, 0.6667, 0.1249], ["N", 0.3333, 1.0, 0.1249], ["N", 0.1667, 0.1667, 0.1249], ["N", 0.3333, 0.5, 0.1249], ["N", 0.5, 0.8333, 0.1249], ["N", 0.5, 0.3333, 0.1249], ["N", 0.6667, 0.6667, 0.1249], ["N", 0.8333, 1.0, 0.1249], ["N", 0.6667, 0.1667, 0.1249], ["N", 0.8333, 0.5, 0.1249], ["N", 0.0, 0.8333, 0.1249], ["N", 1.0, 0.3333, 0.1249], ["Ga", 0.1667, 0.6667, 0.1667], ["Ga", 0.3333, 1.0, 0.1667], ["Ga", 0.1667, 0.1667, 0.1667], ["Ga", 0.3333, 0.5, 0.1667], ["Ga", 0.5, 0.8333, 0.1667], ["Ga", 0.5, 0.3333, 0.1667], ["Ga", 0.6667, 0.6667, 0.1667], ["Ga", 0.8333, 1.0, 0.1667], ["Ga", 0.6667, 0.1667, 0.1667], ["Ga", 0.8333, 0.5, 0.1667], ["Ga", 0.0, 0.8333, 0.1667], ["Ga", 1.0, 0.3333, 0.1667], ["N", 0.0, 0.5, 0.1804], ["N", 0.1667, 0.8333, 0.1804], ["N", 0.0, 0.0, 0.1804], ["N", 0.1667, 0.3333, 0.1804], ["N", 0.3333, 0.6667, 0.1804], ["N", 0.3333, 0.1667, 0.1804], ["N", 0.5, 0.5, 0.1804], ["N", 0.6667, 0.8333, 0.1804], ["N", 0.5, 0.0, 0.1804], ["N", 0.6667, 0.3333, 0.1804], ["N", 0.8333, 0.6667, 0.1804], ["N", 0.8333, 0.1667, 0.1804], ["Ga", 0.0, 0.5, 0.2223], ["Ga", 0.1667, 0.8333, 0.2223], ["Ga", 0.0, 0.0, 0.2223], ["Ga", 0.1667, 0.3333, 0.2223], ["Ga", 0.3333, 0.6667, 0.2223], ["Ga", 0.3333, 0.1667, 0.2223], ["Ga", 0.5, 0.5, 0.2223], ["Ga", 0.6667, 0.8333, 0.2223], ["Ga", 0.5, 0.0, 0.2223], ["Ga", 0.6667, 0.3333, 0.2223], ["Ga", 0.8333, 0.6667, 0.2223], ["Ga", 0.8333, 0.1667, 0.2223], ["N", 0.1667, 0.6667, 0.236], ["N", 0.3333, 1.0, 0.236], ["N", 0.1667, 0.1667, 0.236], ["N", 0.3333, 0.5, 0.236], ["N", 0.5, 0.8333, 0.236], ["N", 0.5, 0.3333, 0.236], ["N", 0.6667, 0.6667, 0.236], ["N", 0.8333, 1.0, 0.236], ["N", 0.6667, 0.1667, 0.236], ["N", 0.8333, 0.5, 0.236], ["N", 0.0, 0.8333, 0.236], ["N", 1.0, 0.3333, 0.236], ["H", 0.3333, 1.0, 0.2578], ["H", 0.1667, 0.1667, 0.2578], ["H", 0.3333, 0.5, 0.2578], ["H", 0.5, 0.8333, 0.2578], ["H", 0.6667, 0.6667, 0.2578], ["H", 0.6667, 0.1667, 0.2578], ["H", 0.8333, 0.5, 0.2578], ["H", 0.0, 0.8333, 0.2578], ["H", 1.0, 0.3333, 0.2578], ["O", 0.8107, 0.5363, 0.8435], ["O", 0.1561, 0.1754, 0.9225], ["O", 0.0235, 0.7452, 0.7287], ["O", 0.2442, 0.8494, 0.96], ["O", 0.938, 0.3134, 0.7199], ["O", 0.7043, 0.8244, 0.6403], ["O", 0.4192, 0.3081, 0.9157], ["B", 0.7967, 0.8042, 0.6545], ["Si", 0.843, 0.1699, 0.9219], ["O", 0.7201, 0.9409, 0.7056], ["Si", 0.7203, 0.38, 0.8565], ["O", 0.5834, 0.3666, 0.8718], ["B", 0.2758, 0.4889, 0.9463], ["O", 0.3271, 0.7321, 0.8607], ["O", 0.9921, 0.7143, 0.6804], ["O", 0.5628, 0.0257, 0.6374], ["B", 0.158, 0.2898, 0.806], ["O", 0.489, 0.5711, 0.8003], ["O", 0.1224, 0.6064, 0.8261], ["Si", 0.4892, 0.8351, 0.8522], ["Si", 0.3596, 0.5446, 0.7802], ["B", 0.9804, 0.7236, 0.6522], ["Si", 0.428, 0.6101, 0.6684], ["Si", 0.0454, 0.1434, 0.6596], ["O", 0.4637, 0.5676, 0.6378], ["O", 0.7755, 0.1091, 0.8116], ["O", 0.5632, 0.1196, 0.7869], ["Si", 0.4865, 0.5074, 0.723], ["O", 0.0824, 0.646, 0.7729], ["O", 0.0637, 0.875, 0.7795], ["O", 0.1635, 0.5373, 0.6284], ["O", 0.7761, 0.3902, 0.7448], ["O", 0.3154, 0.9317, 0.6599], ["O", 0.4782, 0.9342, 0.7053], ["B", 0.8317, 0.3354, 0.9596], ["Si", 0.0166, 0.0249, 0.9255], ["B", 0.3752, 0.9211, 0.9489], ["Si", 0.6319, 0.1124, 0.817], ["B", 0.8969, 0.198, 0.7975], ["O", 0.9505, 0.6781, 0.9083], ["O", 0.6852, 0.114, 0.9111], ["O", 0.0773, 0.5213, 0.8793], ["O", 0.1986, 0.0857, 0.7282], ["B", 0.9569, 0.2963, 0.6922], ["O", 0.2393, 0.2673, 0.8249], ["Si", 0.2031, 0.9672, 0.7993], ["Si", 0.8229, 0.2732, 0.7448], ["O", 0.827, 0.3652, 0.8776], ["B", 0.8359, 0.9291, 0.7024], ["O", 0.7273, 0.4811, 0.9268], ["O", 0.4656, 0.18, 0.7393], ["O", 0.3146, 0.1315, 0.6397], ["O", 0.1317, 0.2952, 0.6409], ["Si", 0.6195, 0.7317, 0.9363], ["Si", 0.1996, 0.6938, 0.7975], ["B", 0.3406, 0.0683, 0.6616], ["O", 0.4045, 0.9093, 0.92], ["O", 0.129, 0.1042, 0.6829], ["O", 0.7693, 0.7451, 0.93], ["O", 0.6683, 0.2544, 0.8338], ["Si", 0.2987, 0.2508, 0.9401], ["O", 0.5707, 0.4487, 0.9644], ["O", 0.6257, 0.88, 0.9348], ["O", 0.8563, 0.7234, 0.6415], ["Si", 0.7056, 0.4763, 0.7581], ["O", 0.0349, 0.9365, 0.8998], ["Si", 0.3596, 0.1873, 0.7165], ["O", 0.6974, 0.1576, 0.6837], ["O", 0.5225, 0.6297, 0.9112], ["O", 0.3271, 0.1617, 0.9627], ["Si", 0.6454, 0.0351, 0.7078], ["O", 0.9548, 0.1787, 0.6821], ["B", 0.0888, 0.0586, 0.7108], ["O", 0.5682, 0.6878, 0.9693], ["O", 0.3164, 0.1889, 0.8635], ["Si", 0.4841, 0.196, 0.7737], ["Si", 0.1416, 0.4403, 0.6558], ["B", 0.399, 0.5257, 0.9013], ["O", 0.3866, 0.3452, 0.7142], ["O", 0.834, 0.6224, 0.7707], ["O", 0.6972, 0.3233, 0.9635], ["O", 0.2692, 0.4901, 0.6774], ["O", 0.6937, 0.1186, 0.7378], ["O", 0.322, 0.6667, 0.7863], ["Si", 0.8396, 0.6465, 0.9332], ["Si", 0.6893, 0.1732, 0.6491], ["O", 0.2723, 0.3696, 0.9601], ["Si", 0.1586, 0.6593, 0.8592], ["O", 0.1199, 0.7794, 0.8669], ["O", 0.3255, 0.1149, 0.786], ["O", 0.5809, 0.3654, 0.7797], ["O", 0.5224, 0.9738, 0.8342], ["B", 0.0792, 0.7367, 0.7032], ["O", 0.8737, 0.763, 0.8605], ["O", 0.0661, 0.7228, 0.6321], ["O", 0.2201, 0.3954, 0.7866], ["O", 0.8418, 0.8448, 0.6816], ["O", 0.6336, 0.5265, 0.7342], ["O", 0.9528, 0.9939, 0.72], ["O", 0.9848, 0.0221, 0.6367], ["O", 0.891, 0.057, 0.9183], ["O", 0.9598, 0.3192, 0.909], ["B", 0.9563, 0.407, 0.8881], ["O", 0.4084, 0.5489, 0.7473], ["O", 0.9517, 0.4509, 0.9624], ["O", 0.1684, 0.0228, 0.8288], ["O", 0.5708, 0.8871, 0.8819], ["O", 0.4953, 0.0054, 0.9638], ["O", 0.2728, 0.5876, 0.9618], ["O", 0.8977, 0.2746, 0.7746], ["O", 0.2628, 0.8602, 0.8041], ["B", 0.6569, 0.4178, 0.9509], ["O", 0.3923, 0.1363, 0.687], ["Si", 0.9988, 0.7241, 0.7628], ["B", 0.7877, 0.6479, 0.8447], ["B", 0.571, 0.654, 0.8221], ["Si", 0.9985, 0.7939, 0.8832], ["O", 0.8356, 0.1993, 0.6353], ["O", 0.6675, 0.3041, 0.6404], ["B", 0.238, 0.1584, 0.839], ["Si", 0.3549, 0.8427, 0.6825], ["O", 0.521, 0.6095, 0.6952], ["O", 0.8301, 0.2055, 0.9574], ["O", 0.2097, 0.7513, 0.7006], ["O", 0.3971, 0.4574, 0.8764], ["O", 0.0009, 0.974, 0.9582], ["O", 0.5477, 0.7508, 0.8346], ["O", 0.0163, 0.2075, 0.8083], ["O", 0.4078, 0.7474, 0.6655], ["Si", 0.5639, 0.9488, 0.9126], ["O", 0.6792, 0.6359, 0.8293], ["Si", 0.4277, 0.3281, 0.8809], ["O", 0.2807, 0.4827, 0.9171], ["O", 0.8976, 0.6648, 0.965], ["O", 0.0055, 0.4098, 0.6739]]}, "structure_after_r2scan": {"lattice_angstrom": [[9.567, 5.524, 0.0], [-9.567, 5.524, 0.0], [0.0, 0.0, 46.731]], "sites_fractional": [["Ga", 0.0129, 0.509, 0.5991], ["Ga", 0.1569, 0.8291, 0.5997], ["Ga", 0.9944, 0.0051, 0.5986], ["Ga", 0.1591, 0.328, 0.5983], ["Ga", 0.3215, 0.6554, 0.6], ["Ga", 0.3317, 0.1635, 0.6015], ["Ga", 0.4918, 0.5084, 0.6025], ["Ga", 0.6657, 0.8328, 0.6021], ["Ga", 0.5002, 0.9998, 0.6005], ["Ga", 0.666, 0.3334, 0.6017], ["Ga", 0.835, 0.6745, 0.6004], ["Ga", 0.8269, 0.1668, 0.5975], ["N", 0.1699, 0.6749, 0.5839], ["N", 0.3294, 0.9956, 0.5877], ["N", 0.1671, 0.1669, 0.5864], ["N", 0.3249, 0.4936, 0.5856], ["N", 0.4944, 0.8259, 0.5889], ["N", 0.498, 0.3394, 0.5896], ["N", 0.6639, 0.6645, 0.5875], ["N", 0.8256, 0.9988, 0.5854], ["N", 0.6607, 0.1684, 0.5844], ["N", 0.838, 0.5054, 0.5893], ["N", 0.9964, 0.8398, 0.5858], ["N", 0.9973, 0.3342, 0.5855], ["Ga", 0.1676, 0.6682, 0.5435], ["Ga", 0.333, 0.9991, 0.5455], ["Ga", 0.1672, 0.1667, 0.5447], ["Ga", 0.3327, 0.4992, 0.5443], ["Ga", 0.4996, 0.8326, 0.5459], ["Ga", 0.4999, 0.3347, 0.5464], ["Ga", 0.666, 0.6663, 0.5455], ["Ga", 0.8317, 0.9993, 0.5444], ["Ga", 0.6657, 0.167, 0.5441], ["Ga", 0.8337, 0.5004, 0.5458], ["Ga", 0.9997, 0.8342, 0.5445], ["Ga", 0.9997, 0.3334, 0.5442], ["N", 0.0, 0.5, 0.5311], ["N", 0.1667, 0.8333, 0.5311], ["N", 0.0, 0.0, 0.5311], ["N", 0.1667, 0.3333, 0.5311], ["N", 0.3333, 0.6667, 0.5311], ["N", 0.3333, 0.1667, 0.5311], ["N", 0.5, 0.5, 0.5311], ["N", 0.6667, 0.8333, 0.5311], ["N", 0.5, 0.0, 0.5311], ["N", 0.6667, 0.3333, 0.5311], ["N", 0.8333, 0.6667, 0.5311], ["N", 0.8333, 0.1667, 0.5311], ["Ga", 0.0, 0.5, 0.4893], ["Ga", 0.1667, 0.8333, 0.4893], ["Ga", 0.0, 0.0, 0.4893], ["Ga", 0.1667, 0.3333, 0.4893], ["Ga", 0.3333, 0.6667, 0.4893], ["Ga", 0.3333, 0.1667, 0.4893], ["Ga", 0.5, 0.5, 0.4893], ["Ga", 0.6667, 0.8333, 0.4893], ["Ga", 0.5, 0.0, 0.4893], ["Ga", 0.6667, 0.3333, 0.4893], ["Ga", 0.8333, 0.6667, 0.4893], ["Ga", 0.8333, 0.1667, 0.4893], ["N", 0.1667, 0.6667, 0.4756], ["N", 0.3333, 1.0, 0.4756], ["N", 0.1667, 0.1667, 0.4756], ["N", 0.3333, 0.5, 0.4756], ["N", 0.5, 0.8333, 0.4756], ["N", 0.5, 0.3333, 0.4756], ["N", 0.6667, 0.6667, 0.4756], ["N", 0.8333, 1.0, 0.4756], ["N", 0.6667, 0.1667, 0.4756], ["N", 0.8333, 0.5, 0.4756], ["N", 0.0, 0.8333, 0.4756], ["N", 1.0, 0.3333, 0.4756], ["Ga", 0.1667, 0.6667, 0.4337], ["Ga", 0.3333, 1.0, 0.4337], ["Ga", 0.1667, 0.1667, 0.4337], ["Ga", 0.3333, 0.5, 0.4337], ["Ga", 0.5, 0.8333, 0.4337], ["Ga", 0.5, 0.3333, 0.4337], ["Ga", 0.6667, 0.6667, 0.4337], ["Ga", 0.8333, 1.0, 0.4337], ["Ga", 0.6667, 0.1667, 0.4337], ["Ga", 0.8333, 0.5, 0.4337], ["Ga", 0.0, 0.8333, 0.4337], ["Ga", 1.0, 0.3333, 0.4337], ["N", 0.0, 0.5, 0.42], ["N", 0.1667, 0.8333, 0.42], ["N", 0.0, 0.0, 0.42], ["N", 0.1667, 0.3333, 0.42], ["N", 0.3333, 0.6667, 0.42], ["N", 0.3333, 0.1667, 0.42], ["N", 0.5, 0.5, 0.42], ["N", 0.6667, 0.8333, 0.42], ["N", 0.5, 0.0, 0.42], ["N", 0.6667, 0.3333, 0.42], ["N", 0.8333, 0.6667, 0.42], ["N", 0.8333, 0.1667, 0.42], ["Ga", 0.0, 0.5, 0.3781], ["Ga", 0.1667, 0.8333, 0.3781], ["Ga", 0.0, 0.0, 0.3781], ["Ga", 0.1667, 0.3333, 0.3781], ["Ga", 0.3333, 0.6667, 0.3781], ["Ga", 0.3333, 0.1667, 0.3781], ["Ga", 0.5, 0.5, 0.3781], ["Ga", 0.6667, 0.8333, 0.3781], ["Ga", 0.5, 0.0, 0.3781], ["Ga", 0.6667, 0.3333, 0.3781], ["Ga", 0.8333, 0.6667, 0.3781], ["Ga", 0.8333, 0.1667, 0.3781], ["N", 0.1667, 0.6667, 0.3644], ["N", 0.3333, 1.0, 0.3644], ["N", 0.1667, 0.1667, 0.3644], ["N", 0.3333, 0.5, 0.3644], ["N", 0.5, 0.8333, 0.3644], ["N", 0.5, 0.3333, 0.3644], ["N", 0.6667, 0.6667, 0.3644], ["N", 0.8333, 1.0, 0.3644], ["N", 0.6667, 0.1667, 0.3644], ["N", 0.8333, 0.5, 0.3644], ["N", 0.0, 0.8333, 0.3644], ["N", 1.0, 0.3333, 0.3644], ["H", 0.3333, 1.0, 0.3426], ["H", 0.1667, 0.1667, 0.3426], ["H", 0.3333, 0.5, 0.3426], ["H", 0.5, 0.8333, 0.3426], ["H", 0.6667, 0.6667, 0.3426], ["H", 0.6667, 0.1667, 0.3426], ["H", 0.8333, 0.5, 0.3426], ["H", 0.0, 0.8333, 0.3426], ["H", 1.0, 0.3333, 0.3426], ["Ga", 0.0031, 0.5035, 0.0007], ["Ga", 0.1783, 0.8388, 0.9974], ["Ga", 0.0007, 0.9961, 0.9967], ["Ga", 0.1809, 0.3371, 0.0008], ["Ga", 0.333, 0.6606, 0.9988], ["Ga", 0.3341, 0.1647, 0.0009], ["Ga", 0.5142, 0.5029, 0.9997], ["Ga", 0.6577, 0.8191, 0.0003], ["Ga", 0.4991, 0.0004, 0.0018], ["Ga", 0.6654, 0.332, 0.0048], ["Ga", 0.8426, 0.669, 0.0013], ["Ga", 0.836, 0.1665, 0.0003], ["N", 0.169, 0.6675, 0.0131], ["N", 0.3346, 0.0022, 0.0154], ["N", 0.1633, 0.1639, 0.0131], ["N", 0.3455, 0.5017, 0.014], ["N", 0.4965, 0.8302, 0.0135], ["N", 0.4988, 0.329, 0.0157], ["N", 0.6761, 0.6656, 0.0155], ["N", 0.8296, 0.9948, 0.0108], ["N", 0.6722, 0.1662, 0.0143], ["N", 0.8356, 0.4991, 0.0155], ["N", 0.0108, 0.8385, 0.0127], ["N", 0.0076, 0.3331, 0.0121], ["Ga", 0.1673, 0.6681, 0.0549], ["Ga", 0.3324, 0.0, 0.0559], ["Ga", 0.1657, 0.1657, 0.055], ["Ga", 0.3358, 0.501, 0.0555], ["Ga", 0.4988, 0.8324, 0.0553], ["Ga", 0.4987, 0.3327, 0.0565], ["Ga", 0.6677, 0.6659, 0.0562], ["Ga", 0.833, 0.9987, 0.0545], ["Ga", 0.667, 0.166, 0.0562], ["Ga", 0.8341, 0.5011, 0.0564], ["Ga", 0.0027, 0.835, 0.0546], ["Ga", 0.0014, 0.3337, 0.0551], ["N", 0.0, 0.5, 0.0693], ["N", 0.1667, 0.8333, 0.0693], ["N", 0.0, 0.0, 0.0693], ["N", 0.1667, 0.3333, 0.0693], ["N", 0.3333, 0.6667, 0.0693], ["N", 0.3333, 0.1667, 0.0693], ["N", 0.5, 0.5, 0.0693], ["N", 0.6667, 0.8333, 0.0693], ["N", 0.5, 0.0, 0.0693], ["N", 0.6667, 0.3333, 0.0693], ["N", 0.8333, 0.6667, 0.0693], ["N", 0.8333, 0.1667, 0.0693], ["Ga", 0.0, 0.5, 0.1112], ["Ga", 0.1667, 0.8333, 0.1112], ["Ga", 0.0, 0.0, 0.1112], ["Ga", 0.1667, 0.3333, 0.1112], ["Ga", 0.3333, 0.6667, 0.1112], ["Ga", 0.3333, 0.1667, 0.1112], ["Ga", 0.5, 0.5, 0.1112], ["Ga", 0.6667, 0.8333, 0.1112], ["Ga", 0.5, 0.0, 0.1112], ["Ga", 0.6667, 0.3333, 0.1112], ["Ga", 0.8333, 0.6667, 0.1112], ["Ga", 0.8333, 0.1667, 0.1112], ["N", 0.1667, 0.6667, 0.1249], ["N", 0.3333, 1.0, 0.1249], ["N", 0.1667, 0.1667, 0.1249], ["N", 0.3333, 0.5, 0.1249], ["N", 0.5, 0.8333, 0.1249], ["N", 0.5, 0.3333, 0.1249], ["N", 0.6667, 0.6667, 0.1249], ["N", 0.8333, 1.0, 0.1249], ["N", 0.6667, 0.1667, 0.1249], ["N", 0.8333, 0.5, 0.1249], ["N", 0.0, 0.8333, 0.1249], ["N", 1.0, 0.3333, 0.1249], ["Ga", 0.1667, 0.6667, 0.1667], ["Ga", 0.3333, 1.0, 0.1667], ["Ga", 0.1667, 0.1667, 0.1667], ["Ga", 0.3333, 0.5, 0.1667], ["Ga", 0.5, 0.8333, 0.1667], ["Ga", 0.5, 0.3333, 0.1667], ["Ga", 0.6667, 0.6667, 0.1667], ["Ga", 0.8333, 1.0, 0.1667], ["Ga", 0.6667, 0.1667, 0.1667], ["Ga", 0.8333, 0.5, 0.1667], ["Ga", 0.0, 0.8333, 0.1667], ["Ga", 1.0, 0.3333, 0.1667], ["N", 0.0, 0.5, 0.1804], ["N", 0.1667, 0.8333, 0.1804], ["N", 0.0, 0.0, 0.1804], ["N", 0.1667, 0.3333, 0.1804], ["N", 0.3333, 0.6667, 0.1804], ["N", 0.3333, 0.1667, 0.1804], ["N", 0.5, 0.5, 0.1804], ["N", 0.6667, 0.8333, 0.1804], ["N", 0.5, 0.0, 0.1804], ["N", 0.6667, 0.3333, 0.1804], ["N", 0.8333, 0.6667, 0.1804], ["N", 0.8333, 0.1667, 0.1804], ["Ga", 0.0, 0.5, 0.2223], ["Ga", 0.1667, 0.8333, 0.2223], ["Ga", 0.0, 0.0, 0.2223], ["Ga", 0.1667, 0.3333, 0.2223], ["Ga", 0.3333, 0.6667, 0.2223], ["Ga", 0.3333, 0.1667, 0.2223], ["Ga", 0.5, 0.5, 0.2223], ["Ga", 0.6667, 0.8333, 0.2223], ["Ga", 0.5, 0.0, 0.2223], ["Ga", 0.6667, 0.3333, 0.2223], ["Ga", 0.8333, 0.6667, 0.2223], ["Ga", 0.8333, 0.1667, 0.2223], ["N", 0.1667, 0.6667, 0.236], ["N", 0.3333, 1.0, 0.236], ["N", 0.1667, 0.1667, 0.236], ["N", 0.3333, 0.5, 0.236], ["N", 0.5, 0.8333, 0.236], ["N", 0.5, 0.3333, 0.236], ["N", 0.6667, 0.6667, 0.236], ["N", 0.8333, 1.0, 0.236], ["N", 0.6667, 0.1667, 0.236], ["N", 0.8333, 0.5, 0.236], ["N", 0.0, 0.8333, 0.236], ["N", 1.0, 0.3333, 0.236], ["H", 0.3333, 1.0, 0.2578], ["H", 0.1667, 0.1667, 0.2578], ["H", 0.3333, 0.5, 0.2578], ["H", 0.5, 0.8333, 0.2578], ["H", 0.6667, 0.6667, 0.2578], ["H", 0.6667, 0.1667, 0.2578], ["H", 0.8333, 0.5, 0.2578], ["H", 0.0, 0.8333, 0.2578], ["H", 1.0, 0.3333, 0.2578], ["O", 0.7903, 0.5502, 0.841], ["O", 0.144, 0.1825, 0.9221], ["O", 0.0186, 0.765, 0.7291], ["O", 0.2331, 0.8604, 0.9598], ["O", 0.9266, 0.3273, 0.7194], ["O", 0.6981, 0.827, 0.6403], ["O", 0.4051, 0.3198, 0.9153], ["B", 0.7904, 0.8082, 0.6548], ["Si", 0.832, 0.189, 0.9215], ["O", 0.7122, 0.9458, 0.7074], ["Si", 0.7058, 0.3982, 0.8558], ["O", 0.5696, 0.3866, 0.8711], ["B", 0.2629, 0.4948, 0.9466], ["O", 0.316, 0.7535, 0.8621], ["O", 0.9837, 0.7191, 0.6812], ["O", 0.5487, 0.0291, 0.6379], ["B", 0.1466, 0.3064, 0.8051], ["O", 0.4699, 0.586, 0.8005], ["O", 0.1151, 0.6244, 0.8265], ["Si", 0.4767, 0.8524, 0.8523], ["Si", 0.3449, 0.561, 0.7793], ["B", 0.9769, 0.7309, 0.6529], ["Si", 0.4166, 0.6208, 0.668], ["Si", 0.0368, 0.1468, 0.6601], ["O", 0.4491, 0.5821, 0.6364], ["O", 0.7652, 0.1292, 0.812], ["O", 0.5541, 0.1378, 0.7867], ["Si", 0.4733, 0.5199, 0.7228], ["O", 0.0635, 0.6594, 0.774], ["O", 0.05, 0.8922, 0.7794], ["O", 0.1563, 0.5385, 0.6282], ["O", 0.7646, 0.4042, 0.7447], ["O", 0.3064, 0.9452, 0.6625], ["O", 0.4709, 0.9424, 0.7065], ["B", 0.8286, 0.3534, 0.9593], ["Si", 0.9998, 0.0366, 0.9249], ["B", 0.3644, 0.9366, 0.9489], ["Si", 0.6198, 0.1285, 0.817], ["B", 0.886, 0.2154, 0.7975], ["O", 0.9292, 0.6864, 0.9067], ["O", 0.6738, 0.1368, 0.9116], ["O", 0.0663, 0.542, 0.8797], ["O", 0.1922, 0.0941, 0.7283], ["B", 0.9486, 0.3043, 0.6922], ["O", 0.2296, 0.2853, 0.8237], ["Si", 0.1905, 0.9845, 0.7989], ["Si", 0.8126, 0.2878, 0.7445], ["O", 0.8153, 0.3917, 0.8774], ["B", 0.8269, 0.9327, 0.7034], ["O", 0.704, 0.4921, 0.9259], ["O", 0.4592, 0.1983, 0.7395], ["O", 0.3105, 0.1422, 0.6397], ["O", 0.126, 0.2984, 0.6414], ["Si", 0.6083, 0.7526, 0.935], ["Si", 0.1861, 0.7103, 0.7974], ["B", 0.3356, 0.0828, 0.6625], ["O", 0.3939, 0.9333, 0.9197], ["O", 0.1173, 0.1012, 0.6829], ["O", 0.7533, 0.7605, 0.9257], ["O", 0.6523, 0.2674, 0.8345], ["Si", 0.2859, 0.2576, 0.9398], ["O", 0.5491, 0.4495, 0.9644], ["O", 0.6137, 0.9006, 0.934], ["O", 0.8524, 0.7295, 0.6418], ["Si", 0.6939, 0.4909, 0.7577], ["O", 0.0152, 0.946, 0.8995], ["Si", 0.3517, 0.2024, 0.7167], ["O", 0.6922, 0.159, 0.6836], ["O", 0.4987, 0.6495, 0.9116], ["O", 0.3142, 0.168, 0.9624], ["Si", 0.6387, 0.0416, 0.7087], ["O", 0.9538, 0.1877, 0.6837], ["B", 0.0803, 0.0612, 0.7111], ["O", 0.5734, 0.7086, 0.9682], ["O", 0.3019, 0.2061, 0.8632], ["Si", 0.4741, 0.2135, 0.7738], ["Si", 0.1325, 0.4428, 0.6558], ["B", 0.3813, 0.5391, 0.9014], ["O", 0.3692, 0.3569, 0.7149], ["O", 0.82, 0.6395, 0.7697], ["O", 0.6939, 0.3417, 0.963], ["O", 0.2597, 0.4982, 0.6775], ["O", 0.6858, 0.131, 0.738], ["O", 0.3063, 0.6827, 0.785], ["Si", 0.8172, 0.6578, 0.9313], ["Si", 0.6829, 0.1717, 0.6491], ["O", 0.2546, 0.3727, 0.9603], ["Si", 0.148, 0.6788, 0.8594], ["O", 0.1055, 0.7967, 0.8664], ["O", 0.3151, 0.1315, 0.7858], ["O", 0.5705, 0.3827, 0.7798], ["O", 0.5088, 0.9868, 0.8329], ["B", 0.0717, 0.7475, 0.7042], ["O", 0.859, 0.7772, 0.859], ["O", 0.0655, 0.7325, 0.6331], ["O", 0.2061, 0.4109, 0.7853], ["O", 0.8311, 0.8487, 0.6822], ["O", 0.6195, 0.5363, 0.7335], ["O", 0.945, 0.9964, 0.7206], ["O", 0.978, 0.0273, 0.6368], ["O", 0.8804, 0.0771, 0.9169], ["O", 0.944, 0.3405, 0.909], ["B", 0.9432, 0.4293, 0.8881], ["O", 0.3986, 0.5671, 0.7467], ["O", 0.948, 0.4683, 0.9629], ["O", 0.1565, 0.0411, 0.8282], ["O", 0.5627, 0.9137, 0.8813], ["O", 0.4845, 0.0183, 0.9641], ["O", 0.2721, 0.5991, 0.962], ["O", 0.8871, 0.2912, 0.7744], ["O", 0.2487, 0.8765, 0.8039], ["B", 0.6418, 0.4285, 0.9506], ["O", 0.391, 0.1586, 0.687], ["Si", 0.9855, 0.7412, 0.7629], ["B", 0.7741, 0.666, 0.8421], ["B", 0.5576, 0.672, 0.8212], ["Si", 0.9803, 0.8058, 0.8823], ["O", 0.8249, 0.185, 0.6357], ["O", 0.6716, 0.3081, 0.64], ["B", 0.2263, 0.1767, 0.8383], ["Si", 0.346, 0.8529, 0.6839], ["O", 0.5105, 0.619, 0.6943], ["O", 0.8262, 0.2226, 0.9572], ["O", 0.2014, 0.7604, 0.7021], ["O", 0.3849, 0.4744, 0.8766], ["O", 0.9801, 0.9867, 0.9578], ["O", 0.5298, 0.7601, 0.8362], ["O", 0.0052, 0.2232, 0.8079], ["O", 0.3948, 0.7571, 0.6659], ["Si", 0.553, 0.9715, 0.9121], ["O", 0.6759, 0.6664, 0.8252], ["Si", 0.4137, 0.3441, 0.8806], ["O", 0.2618, 0.4844, 0.9174], ["O", 0.8701, 0.675, 0.9634], ["O", 0.9935, 0.4123, 0.6726]]}, "definitions": "The barrier for holes is the channel's valence edge less the insulator's, and that for electrons is the insulator's conduction edge less the channel's. By our own rule, the glass's valence edge passes over one filled level for every 20 anions, which in oxides usually puts it 0.2 to 0.7 eV under the highest, and with nitrogen can put it further. Its conduction edge passes over up to as many empty levels that are spread over fewer than ten atoms.", "run_times": ["r²SCAN and HSE06 on the channel's crystal (4 atoms): 11 s on 16 vCPUs (Intel Xeon).", "melt, quench and vibrations of the glass with PET-MAD, 6 runs (126 atoms): 2,717 to 3,313 s each on 4 vCPUs (AMD EPYC).", "r²SCAN relaxation of the glass in the DFT code, 6 runs (126 atoms): 132 to 753 s each on 16 vCPUs (AMD EPYC, Intel Xeon).", "levels of the glass in the DFT code, once with HSE06 and twice with dielectric-dependent PBE0, 6 runs (126 atoms): 256 to 640 s each on 16 vCPUs (AMD EPYC, Intel Xeon).", "melt and quench of the insulator on the channel with PET-MAD, 10 runs (303 atoms): 799 to 2,002 s each on 16 vCPUs (AMD EPYC, Intel Xeon).", "r²SCAN relaxation of the stack in the DFT code, 10 runs (393 atoms): 283 to 807 s each on 16 vCPUs (AMD EPYC)."]}